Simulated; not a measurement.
{"formula": "C4H4ClN3", "space_group": "P2_1/c", "property": "effective masses", "method": {"name": "r²SCAN+rVV10 without spin–orbit coupling or phonons, as the bare bands' conductivity masses, averaged over each edge's carriers at 300 K", "program": "The DFT code and BoltzTraP2 26.3.1"}, "notes": ["A carrier's mass is the harmonic mean over directions.", "The distance to the next band is the least at one k-point, among the states within 0.1 eV of the edge.", "A density-of-states mass gives the effective density of states at 300 K, and can lie under the conductivity mass where a band isn't parabolic.", "Values are capped at 50 mₑ. A heavier mass is only rough, and the interpolation's noise can make it far too light.", "Coordinates of k are in the reciprocal axes of the conventional cell.", "The remaining notes are on the crystal's structure and ground state.", "In a crystal of molecules, the gap in r²SCAN+rVV10 was typically 35 to 45% narrower than by G₀W₀ in our tests."], "caution": "The crystal's structure or ground state is in some doubt; see the notes after the results.", "values": {"electron_mass_mₑ": 12, "electron_masses_by_direction_mₑ": {"along a": 4.7, "along b": 36, "normal to the ab plane": "over 50"}, "electron_density_of_states_mass_mₑ": 11, "effective_density_of_conduction_states_at_300_K_per_cm3": 8.6e+20, "conduction_bottom_at": "zone-boundary point k = (0.5, 0.5, 0)", "distance_to_the_next_conduction_band_eV": 0.0, "hole_mass_mₑ": 11, "hole_masses_by_direction_mₑ": {"at 23° from a": 5.9, "at 16° from [101]": 13, "along b": 37}, "hole_density_of_states_mass_mₑ": 12, "effective_density_of_valence_states_at_300_K_per_cm3": 1.1e+21, "valence_top_at": "near k = (0.07, 0.06, 0.03)", "distance_to_the_next_valence_band_eV": 0.0}, "structure": {"cell": {"a": 3.675, "b": 11.541, "c": 12.757, "beta": 99.75}, "sites": [["C", "4e", 0.0359, 0.1848, 0.1081], ["C", "4e", 0.0694, 0.2202, 0.008], ["C", "4e", 0.2332, 0.1702, 0.4975], ["C", "4e", 0.2966, 0.1511, 0.6766], ["H", "4e", -0.0273, 0.1679, 0.9385], ["H", "4e", 0.0872, 0.6019, 0.3783], ["H", "4e", 0.2172, 0.1734, 0.3361], ["H", "4e", 0.4108, 0.0482, 0.4044], ["N", "4e", 0.1505, 0.251, 0.6967], ["N", "4e", 0.284, 0.1269, 0.4049], ["N", "4e", 0.3472, 0.1056, 0.5861], ["Cl", "4e", 0.4519, 0.0641, 0.788]], "relaxed_in": "r²SCAN+rVV10", "starting_structure": "a measured one from the Crystallography Open Database"}, "ground_state": {"method": "r²SCAN+rVV10", "program": "dft", "energy_above_hull_meV_per_atom": 247, "magnetic_order": "none"}, "notes_on_the_results": {"notes": ["Electrons, whose edge lies at the zone-boundary point k = (0.5, 0.5, 0): 4.71 mₑ along a, 36.4 along b and 100 normal to the ab plane, with a harmonic mean of 12.0. Their density-of-states mass, with all bands and valleys, is 10.5 mₑ. Two bands meet at the edge, to within 5 meV.", "The remaining notes are on the crystal's structure and ground state.", "Its volume ends 6% smaller than in the measured structure from which it began. The calculation leaves out thermal and zero-point expansion.", "Learned potentials relaxed some other structures of this formula and put them higher, and DFT didn't calculate them, so one may still be lower."], "on_the_method": {"known_error": "We have no test on crystals of molecules or on bands as narrow as its electrons' and holes', whose masses depend strongly on the functional, and whose real carriers often hop as small polarons."}}, "run_times": {"this_property": ["r²SCAN+rVV10 single point with band energies, 6 runs (48 atoms, 24 k-points): from 7 s (bands at 21 k-points) to 60 s (bands at 224 k-points) on 16 vCPUs, summing to 2.9 min.", "BoltzTraP2, band interpolation and Boltzmann transport (48 atoms, 9 bands, 243 irreducible k-points): 4 s on 4 vCPUs (Intel Xeon).", "Together these used 46 vCPU-minutes."]}}